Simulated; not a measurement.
{"formula": "Pd7AuSe2", "space_group": "I4/mmm", "property": "orbital make-up of the electronic states", "method": {"name": "r²SCAN, with Löwdin's projections of the states", "program": "our DFT code", "known_error": "In our tests on 61 crystals, our DFT code and VASP agreed within 0.05 eV on a centre and 1 point on a share nine times in ten, but another choice of orbitals often changes a share by 10 to 60% of itself, and typically moves a centre by 0.1 eV, or by 0.3 for an early metal's d and 0.7 for a metal's p."}, "notes": ["Our DFT code projects the states on free atoms' orbitals, made orthogonal by Löwdin's method, and our own script averages over energy, so counts and shares are approximate.", "A shell's centre is the mean energy of the middle 80% of its filled states, over all its element's atoms, and its marks are the means around their 10% and 90% points. Its count includes its share of the bonds, so a formally empty shell has one too.", "Energies are from the Fermi level, and states are counted down to −12 eV, or −17 for Se 4p. A shell may have gaps between its marks, so its centre is a mean and needn't be a level. Weight in a distant band can pull a mark far out, and the centre too.", "Densities of states are of both spins, and are converged to about 5%, except beside narrow peaks and in dips. Those at the Fermi level are averaged over about 0.1 eV, so beside a steep edge they take in its tail.", "The rest of the states lies in shells that aren't named, such as most elements' outer s, or in no orbital, as between the atoms. Most metals' empty p shells aren't projected on, so their neighbours' counts and shares take in part of that weight.", "These states are calculated without spin–orbit coupling, which would split Au 5d and Se 4p."], "values": {"filled_shells": {"Pd 4d": {"electrons_per_atom": 9.3, "centre_eV": -2.68, "lower_mark_eV": -5.0, "upper_mark_eV": -0.9}, "Au 5d": {"electrons_per_atom": 9.7, "centre_eV": -3.8, "lower_mark_eV": -5.0, "upper_mark_eV": -1.1}, "Se 4p": {"electrons_per_atom": 4.2, "centre_eV": -5.66, "lower_mark_eV": -6.9, "upper_mark_eV": -1.2}}, "states_at_the_fermi_level_per_eV_per_atom": 0.76, "mean_states_per_eV_per_atom_in_ranges_from_the_fermi_level": {"−1.5 to 0 eV": 1.11, "−0.3 to 0 eV": 0.62, "0 to 0.3 eV": 0.75, "0 to 1.5 eV": 0.42}, "shares_at_the_fermi_level_percent": {"Pd 4d": 62, "Se 4p": 22, "Au 5d": 3, "the rest": 13}, "states_at_the_fermi_level_per_eV_per_atom_of_its_element": {"Pd 4d": 0.67, "Au 5d": 0.23, "Se 4p": 0.83}}, "structure": {"cell": {"a": 4.028, "c": 20.653}, "sites": [["Pd", "2a", 0, 0, 0], ["Pd", "4d", 0, 0.5, 0.25], ["Pd", "8g", 0, 0.5, 0.0965], ["Au", "2b", 0, 0, 0.5], ["Se", "4e", 0, 0, 0.1696]], "relaxed_in": "r²SCAN", "starting_structure": "a calculated one from the Alexandria database"}, "ground_state": {"method": "r²SCAN", "program": "our DFT code", "energy_above_hull_meV_per_atom": 67, "magnetic_order": "none"}, "notes_on_the_results": {"notes": ["Within 1.5 eV of the Fermi level the density of states, per eV and atom and averaged over about 0.1 eV, is highest (2.00) at −1.05 eV. Within 1.5 eV of the Fermi level it is lowest (0.25) at the upper end of that range."]}, "run_times": {"this_property": ["Our DFT code, r²SCAN single point with density of states (10 atoms, 9×9×9 k-mesh, 17×17×17 k-mesh for the density of states): 46 s on 16 vCPUs (Intel Xeon)."]}}